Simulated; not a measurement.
{"formula": "LiNbO3", "space_group": "R-3c", "property": "Bader charges", "method": {"name": "r²SCAN, with Bader's analysis of the density", "program": "our DFT code", "known_error": "In our tests on over 100 crystals, our DFT code's and VASP's mean charges of an element differed by 0.01 e in the median, and by about 0.3 e at most, in perchlorates, where our DFT code's match a calculation with all the electrons."}, "notes": ["A Bader charge is not an oxidation state: in a salt it's usually smaller, and in an alloy it also counts how the atoms share the space.", "Our own script averages the atoms' charges, and gives any maximum of the density on a bond between two like atoms of a non-metal or metalloid to those atoms.", "The remaining notes are on the crystal's structure and ground state.", "The gap in r²SCAN is typically 20 to 30% too narrow, by our tests."], "structure": {"cell": {"a": 5.185, "c": 13.689}, "sites": [["Li", "6a", 0, 0, 0.25], ["Nb", "6b", 0, 0, 0], ["O", "18e", 0.3785, 0, 0.25]], "relaxed_in": "r²SCAN", "starting_structure": "a calculated one from the Materials Project"}, "values": {"mean_charges_e": {"Li": 0.91, "Nb": 2.92, "O": -1.28}, "mean_basin_volumes_Å3": {"Li": 3.3, "Nb": 8.8, "O": 13.7}}, "ground_state": {"method": "r²SCAN", "program": "our DFT code", "energy_above_hull_meV_per_atom": 32, "magnetic_order": "none"}, "notes_on_the_results": {"notes": ["The remaining notes are on the crystal's structure and ground state.", "The crystal lies 32 meV per atom above another structure of this formula, a measured one (COD 2101175) in space group R3c."]}, "run_times": {"this_property": ["Our DFT code, r²SCAN single point with Bader charges (10 atoms, 7×7×7 k-mesh): 10 s on 4 vCPUs (Intel Xeon)."]}}